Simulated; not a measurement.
{"formula": "CsDyCdSe3", "space_group": "Cmcm", "property": "the band gap in the modified Becke–Johnson potential, a semilocal stand-in for a hybrid", "method": {"name": "the mBJ potential, starting from the crystal as relaxed in r²SCAN+rVV10", "program": "VASP 6.6.1", "run_in": "mBJ", "in_general": "Tran and Blaha's potential (2009) is made for gaps. It is self-consistent on the ground state's structure and magnetic order, without spin–orbit coupling. In our tests against measured gaps, it erred by 0.2 eV without bias for 29 common s–p semiconductors, where r²SCAN was 0.55 too low. mBJ averaged 0.7 too low for wide-gap insulators, 0.4 for empty d shells and 1.3 for copper(I). Open d shells can be far off. VASP gives the potential and its levels, and our own scripts find the band edges.", "caveats": ["The authors of mBJ fitted its two parameters to the measured band gaps of 23 solids, and this crystal may have been among them.", "Our PAW files hold the 4f electrons of Dy in the core, as those of a trivalent ion, so its 4f moments and levels are left out unless a method treats that shell by name."]}, "values": {"band_gap_in_mBJ_in_eV": 3.17, "excess_of_the_least_direct_gap_over_the_band_gap_in_mBJ_in_eV": 0.07}, "structure": {"cell": {"a": 4.239, "b": 15.825, "c": 11.058}, "sites": [["Cs", "4c", 0, 0.257, 0.25], ["Dy", "4a", 0, 0, 0], ["Cd", "4c", 0, 0.543, 0.25], ["Se", "4c", 0, 0.9407, 0.25], ["Se", "8f", 0, 0.3792, 0.5439]], "relaxed_in": "r²SCAN+rVV10", "starting_structure": "a measured one from the Crystallography Open Database"}, "notes_on_the_results": {"notes": ["Band gap in mBJ, by VASP, on the structure that r²SCAN+rVV10 gave: 3.17 eV, indirect, from Γ to the zone-boundary point k = (0, 1, 0). The least direct gap is 3.24 eV, at Γ. Here k is in the reciprocal axes of the conventional cell.", "The potential's strength c, which follows from the cell's mean of |∇ρ|/ρ, is 1.27. Becke and Johnson's own potential has c = 1.", "Band gap in r²SCAN+rVV10 itself, by our DFT code in the ground state: 2.63 eV, indirect, from Γ to the zone-boundary point k = (0, 1, 0)."]}, "run_times": {"this_calculation": ["VASP, mBJ ground state and band-edge search (12 atoms, 24 k-points): 2.5 min on 16 vCPUs (AMD EPYC)."]}}